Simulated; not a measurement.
{"formula": "La2I5", "space_group": "P2_1/m", "property": "effective masses", "method": {"name": "r²SCAN+rVV10 without spin–orbit coupling or phonons, as the bare bands' conductivity masses, averaged over each edge's carriers at 300 K", "program": "The DFT code and BoltzTraP2 26.3.1", "known_error": "We have no test on magnets or on bands as narrow as its holes', whose masses depend strongly on the functional, and whose real carriers often hop as small polarons."}, "notes": ["A carrier's mass is the harmonic mean over directions.", "The distance to the next band is the least at one k-point, among the states within 0.1 eV of the edge.", "The moments are held in their order, which a real crystal may have lost at 300 K. Another order, even of nearly the same energy, can halve or double a heavy mass.", "Values are capped at 50 mₑ. A heavier mass is only rough, and the interpolation's noise can make it far too light.", "The remaining notes are on the crystal's structure and ground state.", "r²SCAN+rVV10 can choose the wrong magnetic order, or give one to a crystal that really has none."], "caution": "The crystal's structure or ground state is in some doubt; see the notes after the results.", "structure": {"cell": {"a": 8.665, "b": 4.431, "c": 14.588, "beta": 90.15}, "sites": [["La", "2e", 0.0797, 0.25, 0.3416], ["La", "2e", 0.5867, 0.25, 0.8415], ["I", "2e", 0.1424, 0.25, 0.1193], ["I", "2e", 0.1632, 0.25, 0.7264], ["I", "2e", 0.4535, 0.25, 0.321], ["I", "2e", 0.6498, 0.25, 0.0711], ["I", "2e", 0.8053, 0.25, 0.5085]], "relaxed_in": "r²SCAN+rVV10", "starting_structure": "a measured one from the Crystallography Open Database"}, "values": {"electron_mass_mₑ": 2.0, "electron_masses_by_direction_mₑ": {"along b": 0.95, "at 9° from [10−1]": 4.4, "at 22° from the normal to the bc plane": 5.3}, "electron_mass_within_layers_mₑ": 1.6, "electron_density_of_states_mass_mₑ": 1.9, "effective_density_of_conduction_states_at_300_K_per_cm3": 6.7e+19, "distance_to_the_next_conduction_band_of_its_spin_eV": 0.01, "hole_mass_mₑ": 8.9, "hole_masses_by_direction_mₑ": {"along b": 3.3, "at 2° from c": 36, "at 2° from the normal to the bc plane": "over 50"}, "hole_mass_within_layers_mₑ": 6.1, "hole_density_of_states_mass_mₑ": 8.1, "effective_density_of_valence_states_at_300_K_per_cm3": 5.8e+20, "distance_to_the_next_valence_band_of_its_spin_eV": 0.0}, "ground_state": {"method": "r²SCAN+rVV10", "program": "dft", "energy_above_hull_meV_per_atom": 0, "magnetic_order": "antiferromagnetic", "kind_of_order_is_decided_in_this_method": false}, "notes_on_the_results": {"notes": ["Holes: 3.26 mₑ along b, 35.8 at 2° from c and 220 at 2° from the normal to the bc plane, with a harmonic mean of 8.85. Within the layers the mass runs from 3.26 mₑ along b to 44.1 along [10−1], with a harmonic mean of 6.08. Their density-of-states mass, with all bands and valleys, is 8.08 mₑ. At the edge's own wavevector, the next band of its spin lies 0.05 eV lower. Among the states within 0.1 eV of the edge, that vertical distance falls to zero.", "The magnetic cell is twice as large as the crystal's primitive cell. That folds the bands, so the next band can be the same one, brought from another wavevector.", "The remaining notes are on the crystal's structure and ground state.", "The magnetic order is undecided, since the lowest states are too close to rank with confidence.", "The gap depends on the order: in r²SCAN+rVV10 and on the same k-points, another state, with a net moment of 1.0 μB per formula unit, has a gap that is 0.19 eV narrower.", "In r²SCAN+rVV10, a gap as narrow as this crystal's is often half the real one, or less."]}, "run_times": {"this_property": ["r²SCAN+rVV10 single point with band energies, 6 runs (28 atoms, 40 k-points, spin-polarised): from 44 s (bands at 1 k-point) to 6.7 min (bands at 320 k-points) on 16 vCPUs (AMD EPYC), summing to 19 min.", "BoltzTraP2, band interpolation and Boltzmann transport (28 atoms, 12 bands, 144 irreducible k-points): 3 s on 4 vCPUs (AMD EPYC).", "Together these used 5.2 vCPU-hours."]}}